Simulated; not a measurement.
{"formula": "RbGeON", "space_group": "Pca2_1", "property": "spin–orbit splittings at the band edges", "method": {"name": "r²SCAN with spin–orbit coupling", "program": "dft", "known_error": "In our tests on 11 semiconductors with no atom heavier than tellurium, r²SCAN's split-off energies were typically 5% under the measured ones (in Carrier and Wei, arXiv:cond-mat/0403409), while its gaps are usually too narrow, and its spin splittings have had only one test against measurement (Sakano et al., arXiv:1205.3005)."}, "notes": ["The bands, and so the gap, were made self-consistent with spin–orbit coupling, with no atom moved.", "Coordinates of k are in the reciprocal axes of the conventional cell.", "The remaining notes are on the crystal's structure and ground state.", "One of its competing phases is an azide, and r²SCAN makes azides too stable beside N₂. So an azide can seem stable though the real one would release energy by giving off N₂.", "The gap in r²SCAN is typically 20 to 30% too narrow, by our tests."], "structure": {"cell": {"a": 5.851, "b": 8.343, "c": 5.311}, "sites": [["Rb", "4a", 0.0499, 0.1411, 0], ["Ge", "4a", 0.0966, 0.588, 0.0226], ["O", "4a", 0.0489, 0.7927, 0.9984], ["N", "4a", 0.1317, 0.5287, 0.3611]], "relaxed_in": "r²SCAN", "starting_structure": "a guess, made by putting other elements into another crystal's structure, and relaxing or resizing it with learned potentials"}, "values": {"r²SCAN_gap_without_the_coupling_eV": 3.32, "r²SCAN_gap_with_the_coupling_eV": 3.32, "valence_top_at": "near k = (0.06, 0, 0)", "conduction_bottom_at": "Γ", "valence_spin_splitting_meV": 4, "conduction_spin_splitting_meV": 0, "conduction_spin_splitting_coefficient_α_eV_Å": "under 0.05"}, "ground_state": {"method": "r²SCAN", "program": "dft", "energy_above_hull_meV_per_atom": 0, "magnetic_order": "none"}, "notes_on_the_results": {"notes": ["Without the coupling, neither edge is a threefold level that lies clear of the other bands, so no split-off energy is given.", "Spins at the valence edge: the band's two branches lie 4.2 meV apart. The edge lies 0.067 Å⁻¹ from Γ, where time reversal makes them meet, and 13 meV higher than the band there. That is more than the splitting, so the edge has been moved by something else, and no linear coefficient describes it. Close to Γ the band's branches part by 2αk, with α of 0.11 eV Å along [1 0 0] and next to nothing across it, which doesn't count as the edge's.", "Spins at the conduction edge: the band's two branches lie within 1 meV of each other. Near Γ they have no splitting that is linear in k, or one with a coefficient under 0.05 eV Å. The fit gives about 0.009, which is too small to be resolved here."]}, "run_times": {"this_property": ["r²SCAN+SOC single point with band energies (16 atoms, 36 k-points, with a search for the band edges over many further k-points): 42 s on 16 vCPUs (AMD EPYC)."]}}